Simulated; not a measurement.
{"formula": "BiCuO3", "space_group": "P2_1/c", "property": "band gap", "method": {"name": "HSE06, without phonons or spin–orbit coupling, but for the values that name the coupling", "program": "dft", "known_error": "In our tests on 80 compounds of Cu or Ag, HSE06 missed the measured gap by 0.35 eV on average, and was usually too narrow."}, "notes": ["HSE06's band edges were sought on its k-mesh, at points where the ground state's bands lie at or near their edges, and where its own levels pointed to a narrower gap. So a place that symmetry doesn't fix is usually taken from those bands, and is only rough.", "The change that spin–orbit coupling makes to the gap is from HSE06 made self-consistent with it.", "Coordinates of k are in the reciprocal axes of the conventional cell.", "The remaining notes are on the crystal's structure and ground state.", "r²SCAN binds monovalent Cu in oxides too weakly against divalent Cu and the metal, by about 0.1 eV for each Cu atom in our test against measurement. So it makes Cu₂O unstable against CuO and Cu, though the real one is stable."], "structure": {"cell": {"a": 6.243, "b": 5.168, "c": 8.63, "beta": 102.12}, "sites": [["Bi", "4e", 0.1897, 0.2059, 0.1538], ["Cu", "4e", 0.4043, 0.7162, 0.0534], ["O", "4e", 0.13, 0.6886, 0.5639], ["O", "4e", 0.3147, 0.0999, 0.4556], ["O", "4e", 0.4975, 0.0002, 0.8292]], "relaxed_in": "r²SCAN", "starting_structure": "a calculated one from the Alexandria database"}, "values": {"band_gap_eV": 1.77, "gap_type": "indirect", "valence_top_at": "zone-boundary point k = (0.5, 0, 0)", "conduction_bottom_at": "near k = (0, 0.43, 0)", "least_direct_gap_eV": 2.14, "least_direct_gap_at": "near k = (0, 0.43, 0)", "band_gap_with_spin_orbit_eV": 1.73, "least_direct_gap_with_spin_orbit_eV": 2.09}, "ground_state": {"method": "r²SCAN", "program": "dft", "energy_above_hull_meV_per_atom": 52, "band_gap_eV": 0.67, "band_gap_with_spin_orbit_eV": 0.64, "magnetic_order": "none"}, "run_times": {"this_property": ["HSE06 single point with band energies, 2 runs (20 atoms): 11 s (18 k-points, bands at 2 k-points) and 62 s (64 k-points, bands at 4 k-points) on 16 vCPUs (AMD EPYC).", "HSE06+SOC single point with band energies (20 atoms, 18 k-points, bands at 2 k-points): 79 s on 32 vCPUs (AMD EPYC).", "Together these used 62 vCPU-minutes."]}}